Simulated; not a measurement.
{"formula": "Ba12Ag6Zn", "space_group": "Im-3", "property": "electric field gradients and quadrupole couplings", "method": {"name": "r²SCAN", "program": "dft", "known_error": "These runs use the DFT code's usual PAW data, as the ground state did."}, "notes": ["The gradients are for atoms at rest. Vzz is the tensor's principal value of largest size. A coupling is the size of eQVzz/h, for the isotope's tabulated quadrupole moment Q (Stone, IAEA, INDC(NDS)-0833, 2021).", "The gradients are those of the magnetic state, whose order, uneven filling of the orbitals or slight distortion can give a site a gradient or an asymmetry that the structure's symmetry forbids. Where it makes a site's atoms differ, the largest is given. An NQR line leaves out the hyperfine field of that order, which would split it.", "The remaining notes are on the crystal's structure and ground state.", "r²SCAN can give a metal moments that are too large, or that the real one lacks, and can choose the wrong order."], "caution": "Some of these results are doubtful; see the notes after them.", "structure": {"cell": {"a": 11.812}, "sites": [["Ba", "24g", 0, 0.181, 0.3019], ["Ag", "12e", 0.1206, 0, 0.5], ["Zn", "2a", 0, 0, 0]], "relaxed_in": "r²SCAN", "starting_structure": "a calculated one from the Alexandria database"}, "values": {"sites": {"Ba": {"Vzz_1e21_V_per_m2": 2.83, "asymmetry": 0.93, "Vzz_axis": "along ⟨100⟩", "isotope": "137Ba", "quadrupole_coupling_size_MHz": 16.2, "highest_NQR_line_MHz": 9.18}, "Ag": {"Vzz_1e21_V_per_m2": 8.42, "asymmetry": 0.42}, "Zn": {"Vzz_1e21_V_per_m2": 0.0}}}, "ground_state": {"method": "r²SCAN", "program": "dft", "energy_above_hull_meV_per_atom": null, "magnetic_order": "ferromagnetic"}, "notes_on_the_results": {"notes": ["At Ag, a coarser mesh of k-points may change the gradient by up to a quarter, or by 0.04 × 10²¹ V/m² where it is small.", "Where the asymmetry is near 1, Vzz's sign and axis say little.", "The remaining notes are on the crystal's structure and ground state.", "We don't give the energy above the hull, which is in doubt."]}, "run_times": {"this_property": ["r²SCAN single point with electric field gradients (19 atoms, 256 k-points, spin-polarised): 5.6 min on 16 vCPUs (Intel Xeon).", "r²SCAN single point with electric field gradients on a coarser k-mesh as a check (19 atoms, 5×5×5 k-mesh, spin-polarised): 12 min on 4 vCPUs (Intel Xeon).", "Together these used 2.3 vCPU-hours."]}}